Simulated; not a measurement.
{"formula": "Sr2(CN2)Cl2", "space_group": "C2/m", "property": "band gap", "method": {"name": "HSE06, without phonons or spin–orbit coupling, but for the values that name the coupling", "program": "dft", "known_error": "In our tests on ten ionic halides to which it gave 4 to 6 eV, HSE06 was 1.1 to 2.6 eV narrower than the measured band gap."}, "notes": ["Coordinates of k are in the reciprocal axes of the conventional cell."], "structure": {"cell": {"a": 9.655, "b": 4.267, "c": 7.275, "beta": 97.98}, "sites": [["Sr", "4i", 0.3179, 0, 0.2284], ["C", "2a", 0, 0, 0], ["N", "4i", 0.1151, 0, 0.946], ["Cl", "4i", 0.37, 0, 0.6488]], "relaxed_in": "r²SCAN", "starting_structure": "a measured one from the Crystallography Open Database"}, "values": {"band_gap_eV": 5.46, "gap_type": "indirect", "valence_top_at": "zone-boundary point k = (1, 0, 0)", "conduction_bottom_at": "Γ", "least_direct_gap_eV": 5.92, "least_direct_gap_at": "Γ", "band_gap_with_spin_orbit_eV": 5.46}, "ground_state": {"method": "r²SCAN", "program": "dft", "energy_above_hull_meV_per_atom": 0, "band_gap_eV": 4.76, "magnetic_order": "none"}, "notes_on_the_results": {"notes": ["Spin–orbit coupling doesn't change the gap in r²SCAN on this structure, and so is taken not to change HSE06's."]}, "run_times": {"this_property": ["HSE06 single point with band energies (7 atoms, 36 k-points, bands at 6 k-points): 9 s on 16 vCPUs (AMD EPYC).", "r²SCAN+SOC single point with band energies (7 atoms, 72 k-points, with a search for the band edges over many further k-points): 9 s on 16 vCPUs (AMD EPYC).", "Together these used 4.8 vCPU-minutes.", "Of these, the runs added for a study of the band edges with spin–orbit coupling (methods run: r²SCAN+SOC) used 2.4 vCPU-minutes.", "A calculation may also rest on runs that weren't added for it."]}}